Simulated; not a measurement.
{"material": "amorphous SiO₂/largely crystalline HfO₂ with an oxide layer of 75% Lu and 25% Sc", "family": "dipole layers between amorphous silica and largely crystalline hafnia", "design": {"dopant": "Sc", "codopant": "Lu", "share": 75}, "added_cations_1e14_per_cm2": {"Lu": 5.44, "Sc": 1.81}, "method": "Learned potentials made this structure. NEP89 quenched the two films, and PET-MAD relaxed them, and then, with every mass set to 25 u, melted the middle of the stack at 5000 K, held it at 3200 K for 4.5 ps, cooled it to 1400 K in 9 ps and then to 100 K, and relaxed it. r²SCAN at 500 eV (PAW, Γ point, dipole correction) then relaxed it for up to 12 steps, towards 0.12 eV/Å. Atoms tagged 0 stayed where the potentials put them, and those tagged 2 moved as one body. The undoped stacks' and crystalline oxides' values were calculated beforehand in the DFT code, with the same PAW files. A threshold shift is the vacuum step of a blank, which is the same stack with a layer of HfO₂, less this stack's.", "check_against_measurements": "This method missed its check: for six elements, differences between mean shifts were 0.32 V off, where 0.25 was allowed and predicting no change gives 0.44. That supports a large change's direction, and not its size. The other quantities are unchecked. No measured shift was compared for Lu. Measured with Sc alone, in other stacks: −0.05 V for a whole film of its oxide, with fixed charge taken out (Adachi et al., ECS Transactions 11(4), 157, 2007).", "limits": "There is no silicon channel, gate metal or fixed charge, and the layer was put at the interface by hand. The potentials have no explicit long-range electrostatics. PET-MAD's energies favour large dipoles more than r²SCAN's do, so it probably exaggerates differences between layers. The slab's free faces can set its gap. The melt's height is fixed by an assumed volume for each oxide, which the added thickness mostly repeats.", "note": "This is one small glass. Its step scatters from glass to glass by 0.6 to 1.2 V, depending on the layer, so only the mean of many is a prediction. A state's shares are as the DFT code divides it among the atoms, and another division would give other shares.", "zero_of_the_shifts": "The blank only adds HfO₂ to HfO₂, which should shift nothing, yet its vacuum step lies 0.26 ± 0.05 V from that of the stack with no layer, for an unknown cause. So the zero of these shifts is unsure by about that much, and those from the blank were mostly more negative than the measured ones. This layer's mean shift is negative from the blank and positive from the stack with no layer, so the calculation doesn't show which way it moves a threshold.", "threshold_shift_of_all_cells_V": {"mean": -0.256, "standard_error": 0.078, "cells": 124, "mean_from_the_stack_with_no_layer": 0.012}, "r2SCAN": {"vacuum_step_hafnia_less_silica_eV": -0.141, "slab_gap_eV": 3.745, "highest_filled_state_shares": {"O": 0.95, "Si": 0.0, "Hf": 0.05, "Lu": 0.0, "Sc": 0.0}, "lowest_empty_state_shares": {"O": 0.32, "Si": 0.05, "Hf": 0.0, "Lu": 0.04, "Sc": 0.59}, "threshold_shift_V": -0.655, "largest_force_left_eV_per_angstrom": 0.09, "dopants": {"Lu": {"effective_coordination_number": 4.74, "oxygen_bond_angstrom": 2.185, "share_of_its_oxygens_on_Si": 0.46, "share_of_its_oxygens_on_Hf": 0.54}, "Sc": {"effective_coordination_number": 4.69, "oxygen_bond_angstrom": 2.051, "share_of_its_oxygens_on_Si": 0.9, "share_of_its_oxygens_on_Hf": 0.1}}, "Si_O_Si_bridges": 39, "oxygens_on_one_Si": 18, "O_O_bonds": 0}, "structure_from_the_learned_potentials": {"cell_angstrom": [10.5, 10.5, 29.0], "elements": "O Si O O Si O O O Si O O O Si Si O O Si O O Si Si Si O O O O O O O Si Si O O Si O Si Si O Si O O O O O O O Si O O Si O Si O Si O Si O O O Si O O O Si O O Si Si O O O O O O Hf O O Hf O Hf O Hf O O Hf O O O O O O Hf O O Hf Hf O O Hf O Hf O O O O O O Hf Hf Hf O Hf O Hf Hf O Hf O O O O Hf O O O Hf Hf O O Hf O O O Hf O O Hf O O O Hf O O O O Lu O O Sc Lu O O O Lu Sc Lu O Lu Lu O O O O O", "tags": "11101001111001111000000001101101110011010000100011111010011010010000101122212222121121212211212111112211211111222112112211221221122212111222122111111111111111111111", "positions_angstrom": [[2.26, 1.087, 12.565], [8.278, 9.47, 16.28], [5.925, 6.117, 9.209], [5.727, 4.44, 7.378], [3.051, 8.174, 10.938], [9.86, 3.636, 5.978], [4.069, 10.345, 7.716], [8.127, 9.087, 12.708], [2.126, 1.632, 11.005], [6.954, 3.932, 9.821], [2.872, 6.983, 11.973], [3.89, 1.062, 5.374], [5.192, 7.603, 6.162], [5.902, 1.038, 11.033], [1.853, 8.003, 9.8], [0.993, 5.49, 10.474], [1.574, 6.45, 9.353], [2.062, 2.992, 5.726], [9.553, 6.292, 6.136], [6.739, 4.906, 8.535], [4.602, 10.347, 6.171], [10.162, 10.208, 6.604], [0.714, 2.523, 7.914], [4.682, 3.587, 5.29], [3.867, 2.398, 7.632], [6.11, 5.961, 15.607], [2.111, 3.218, 11.328], [0.279, 1.008, 5.806], [8.945, 2.29, 9.342], [8.47, 8.648, 9.462], [3.622, 2.554, 6.013], [3.198, 5.789, 9.311], [3.584, 8.094, 19.62], [6.837, 8.609, 11.849], [6.201, 0.14, 6.339], [4.479, 6.776, 9.006], [2.982, 10.251, 13.224], [8.386, 7.878, 16.64], [4.22, 1.172, 8.658], [3.133, 1.126, 9.86], [7.399, 4.626, 5.402], [4.439, 8.884, 5.464], [8.222, 4.952, 7.849], [5.248, 6.187, 5.367], [5.628, 1.283, 9.435], [1.017, 6.368, 7.843], [5.783, 4.693, 5.785], [9.318, 7.638, 8.471], [9.939, 0.469, 12.678], [9.576, 9.487, 12.081], [6.12, 9.995, 11.327], [3.124, 5.285, 14.042], [9.39, 9.986, 15.246], [8.778, 4.847, 6.302], [5.397, 5.381, 18.119], [7.301, 9.563, 6.841], [8.658, 9.953, 6.063], [0.656, 1.402, 10.332], [3.182, 9.494, 11.809], [10.303, 7.266, 7.227], [7.222, 1.975, 11.435], [10.142, 0.188, 8.158], [4.367, 7.405, 7.532], [8.122, 3.029, 10.525], [7.586, 9.566, 8.444], [0.325, 8.695, 6.573], [10.347, 1.604, 8.925], [0.586, 2.57, 6.298], [8.955, 3.804, 11.641], [6.732, 8.081, 6.439], [7.456, 7.889, 10.487], [4.412, 7.984, 10.07], [8.72, 9.295, 21.696], [5.221, 6.572, 21.895], [1.721, 8.046, 23.281], [3.478, 5.422, 20.033], [3.462, 1.65, 23.705], [10.467, 0.21, 22.175], [5.214, 4.042, 21.698], [10.467, 5.458, 22.182], [9.135, 2.495, 18.889], [5.223, 8.045, 23.285], [3.642, 0.102, 20.117], [1.769, 7.297, 18.015], [6.968, 0.208, 22.182], [0.492, 4.513, 17.357], [6.966, 1.648, 23.71], [3.383, 2.858, 19.943], [10.471, 9.341, 23.648], [1.718, 6.571, 21.893], [0.32, 6.906, 15.259], [8.788, 4.303, 19.464], [1.717, 1.322, 21.889], [6.901, 8.015, 19.076], [8.715, 2.794, 23.286], [1.544, 8.836, 19.482], [4.935, 7.771, 17.168], [3.005, 4.598, 17.725], [3.366, 1.364, 18.54], [3.271, 1.943, 16.504], [1.715, 2.794, 23.282], [6.974, 9.341, 23.658], [8.402, 5.522, 17.913], [0.626, 2.724, 14.33], [3.47, 6.902, 23.705], [8.742, 10.2, 17.751], [4.802, 0.006, 17.85], [5.078, 4.02, 19.617], [10.357, 1.056, 18.302], [3.634, 6.657, 18.214], [10.467, 1.647, 23.706], [3.468, 5.458, 22.18], [8.72, 6.572, 21.894], [0.278, 0.625, 14.467], [1.833, 4.179, 19.396], [8.717, 1.325, 21.893], [1.526, 3.178, 16.307], [1.683, 5.25, 13.226], [3.473, 9.344, 23.656], [10.472, 6.899, 23.709], [1.72, 10.351, 18.26], [8.538, 9.144, 19.592], [5.226, 9.292, 21.7], [5.218, 1.321, 21.896], [6.944, 4.787, 20.115], [8.722, 8.045, 23.283], [6.968, 5.457, 22.183], [0.058, 5.097, 20.032], [3.345, 6.786, 14.607], [3.468, 0.208, 22.179], [6.958, 4.09, 23.659], [1.724, 9.293, 21.695], [0.324, 1.45, 16.382], [5.215, 2.796, 23.284], [6.936, 10.412, 20.083], [10.322, 10.436, 20.035], [5.238, 9.378, 19.448], [8.709, 4.044, 21.701], [6.972, 6.898, 23.71], [1.715, 4.043, 21.699], [6.827, 6.688, 17.363], [10.46, 4.09, 23.656], [3.464, 4.093, 23.656], [3.032, 4.184, 15.194], [4.838, 1.764, 12.005], [0.348, 3.738, 12.514], [4.275, 10.137, 14.192], [6.752, 9.73, 15.779], [1.284, 7.517, 13.805], [10.329, 6.593, 17.223], [1.45, 2.406, 18.468], [9.388, 9.562, 10.439], [0.159, 8.372, 12.448], [5.804, 3.247, 13.026], [2.838, 5.09, 11.34], [5.145, 0.703, 15.838], [1.765, 9.725, 14.212], [4.828, 3.958, 16.457], [5.249, 7.793, 14.77], [10.158, 7.994, 19.198], [5.753, 2.614, 14.966], [4.246, 4.727, 12.942], [5.9, 7.745, 12.794], [5.246, 2.665, 18.161]]}, "structure_after_r2SCAN": {"cell_angstrom": [10.5, 10.5, 29.0], "elements": "O Si O O Si O O O Si O O O Si Si O O Si O O Si Si Si O O O O O O O Si Si O O Si O Si Si O Si O O O O O O O Si O O Si O Si O Si O Si O O O Si O O O Si O O Si Si O O O O O O Hf O O Hf O Hf O Hf O O Hf O O O O O O Hf O O Hf Hf O O Hf O Hf O O O O O O Hf Hf Hf O Hf O Hf Hf O Hf O O O O Hf O O O Hf Hf O O Hf O O O Hf O O Hf O O O Hf O O O O Lu O O Sc Lu O O O Lu Sc Lu O Lu Lu O O O O O", "tags": "11101001111001111000000001101101110011010000100011111010011010010000101122212222121121212211212111112211211111222112112211221221122212111222122111111111111111111111", "positions_angstrom": [[2.254, 1.023, 12.551], [8.291, 9.192, 16.058], [5.922, 6.108, 9.209], [5.727, 4.44, 7.378], [3.041, 8.159, 10.912], [9.86, 3.636, 5.978], [4.069, 10.345, 7.716], [8.095, 9.009, 12.665], [2.131, 1.609, 11.006], [6.928, 3.901, 9.802], [2.859, 6.965, 11.94], [3.89, 1.062, 5.374], [5.192, 7.603, 6.162], [5.904, 0.994, 10.995], [1.843, 7.989, 9.781], [0.989, 5.452, 10.448], [1.567, 6.437, 9.35], [2.062, 2.992, 5.726], [9.553, 6.292, 6.136], [6.739, 4.906, 8.535], [4.602, 10.347, 6.171], [10.162, 10.208, 6.604], [0.714, 2.523, 7.914], [4.682, 3.587, 5.29], [3.867, 2.398, 7.632], [6.013, 5.772, 15.466], [2.134, 3.189, 11.318], [0.279, 1.008, 5.806], [8.944, 2.306, 9.301], [8.448, 8.624, 9.452], [3.622, 2.554, 6.013], [3.197, 5.784, 9.287], [3.527, 7.706, 19.479], [6.798, 8.557, 11.812], [6.201, 0.14, 6.339], [4.479, 6.776, 9.006], [3.017, 10.19, 13.189], [8.333, 7.593, 16.412], [4.22, 1.172, 8.658], [3.125, 1.113, 9.845], [7.399, 4.626, 5.402], [4.439, 8.884, 5.464], [8.222, 4.952, 7.849], [5.248, 6.187, 5.367], [5.642, 1.259, 9.396], [1.017, 6.368, 7.843], [5.783, 4.693, 5.785], [9.318, 7.638, 8.471], [9.872, 0.421, 12.602], [9.541, 9.42, 12.047], [6.092, 9.952, 11.297], [3.147, 5.206, 13.972], [9.446, 9.711, 15.068], [8.778, 4.847, 6.302], [5.371, 5.104, 17.946], [7.301, 9.563, 6.841], [8.658, 9.953, 6.063], [0.646, 1.413, 10.337], [3.198, 9.488, 11.746], [10.303, 7.266, 7.227], [7.251, 1.89, 11.37], [10.142, 0.188, 8.158], [4.367, 7.405, 7.532], [8.103, 2.997, 10.497], [7.586, 9.566, 8.444], [0.325, 8.695, 6.573], [10.347, 1.604, 8.925], [0.586, 2.57, 6.298], [8.889, 3.787, 11.634], [6.732, 8.081, 6.439], [7.425, 7.848, 10.448], [4.41, 7.981, 10.058], [8.677, 8.89, 21.449], [5.178, 6.168, 21.648], [1.679, 7.642, 23.034], [3.443, 5.04, 19.802], [3.42, 1.246, 23.458], [10.425, -0.195, 21.928], [5.171, 3.638, 21.451], [10.425, 5.054, 21.934], [9.066, 2.139, 18.674], [5.18, 7.641, 23.038], [3.543, -0.328, 19.846], [1.768, 7.007, 17.778], [6.926, -0.196, 21.935], [0.501, 4.237, 17.224], [6.924, 1.243, 23.463], [3.394, 2.464, 19.664], [10.428, 8.937, 23.401], [1.676, 6.167, 21.646], [0.296, 6.642, 15.086], [8.757, 3.944, 19.248], [1.674, 0.918, 21.642], [6.944, 7.614, 18.94], [8.672, 2.39, 23.039], [1.528, 8.531, 19.25], [4.985, 7.592, 17.22], [2.994, 4.249, 17.521], [3.271, 0.968, 18.298], [3.234, 1.663, 16.278], [1.672, 2.389, 23.035], [6.931, 8.937, 23.411], [8.4, 5.183, 17.688], [0.635, 2.612, 14.2], [3.427, 6.498, 23.458], [8.718, 9.896, 17.533], [4.787, -0.274, 17.632], [5.063, 3.632, 19.355], [10.308, 0.745, 18.076], [3.597, 6.334, 18.061], [10.424, 1.243, 23.459], [3.426, 5.054, 21.933], [8.677, 6.168, 21.647], [0.287, 0.475, 14.339], [1.798, 3.825, 19.194], [8.675, 0.92, 21.645], [1.553, 2.952, 16.134], [1.721, 5.2, 13.136], [3.43, 8.94, 23.409], [10.429, 6.495, 23.462], [1.668, 10.02, 17.968], [8.52, 8.817, 19.373], [5.183, 8.888, 21.453], [5.176, 0.916, 21.649], [6.911, 4.417, 19.864], [8.679, 7.641, 23.035], [6.925, 5.053, 21.936], [0.017, 4.737, 19.813], [3.343, 6.687, 14.59], [3.425, -0.196, 21.932], [6.915, 3.686, 23.412], [1.682, 8.889, 21.448], [0.233, 1.282, 16.194], [5.172, 2.392, 23.037], [6.874, 10.031, 19.818], [10.316, 10.088, 19.794], [5.197, 8.974, 19.152], [8.666, 3.64, 21.454], [6.93, 6.494, 23.463], [1.672, 3.638, 21.452], [6.85, 6.38, 17.25], [10.418, 3.686, 23.408], [3.421, 3.689, 23.409], [3.048, 4.011, 15.015], [4.849, 1.774, 11.929], [0.328, 3.724, 12.463], [4.327, 10.074, 14.117], [6.759, 9.5, 15.577], [1.291, 7.419, 13.731], [10.313, 6.292, 17.057], [1.398, 2.069, 18.282], [9.372, 9.525, 10.414], [0.144, 8.324, 12.404], [5.881, 3.255, 12.915], [2.866, 5.052, 11.293], [5.256, 0.635, 15.754], [1.811, 9.602, 14.14], [4.852, 3.8, 16.243], [5.276, 7.717, 14.753], [10.142, 7.664, 18.951], [5.839, 2.52, 14.793], [4.277, 4.718, 12.846], [5.861, 7.678, 12.745], [5.317, 2.38, 17.814]]}, "run_times": ["melt and quench of 2 cells with the learned potential PET-MAD, 64 runs (164 atoms): 2,024 to 5,140 s each on 4 vCPUs (AMD EPYC, Intel Xeon).", "r²SCAN relaxation, 128 runs (164 atoms): 130 to 1,020 s each on 16 vCPUs (AMD EPYC, Intel Xeon).", "HSE06 single point, 4 runs (164 atoms): 425 to 596 s each on 16 vCPUs (AMD EPYC)."]}